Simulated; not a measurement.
{"pair": "Al–Sn", "atomic_numbers": [13, 50], "series": ["Short-range repulsion between Al and another atom", "Short-range repulsion between Sn and another atom"], "about": "The energy of two neutral atoms as they're pushed together, over that of the separate atoms in the same method. It sets how an ion scatters and slows in plasma etching, sputtering and implantation. Each value is that of the lowest electronic state found with the nuclei at rest. A real collision can be too fast to stay in that state, and can eject electrons, and in a solid the neighbours change the last few eV.", "method": "All-electron calculations in PySCF, spin-unrestricted, with scalar relativity (spin-free X2C), Gaussian nuclei, density fitting and no spin–orbit coupling. The basis is Dyall's uncontracted all-electron triple-zeta one, to which we added even-tempered diffuse functions, and d and f functions in its gaps. It has no counterpoise correction. Of the functionals, r²SCAN is the main one, and only ωB97M-V has a term for dispersion.", "search": "At each distance r²SCAN searched the spins and the numbers of filled σ, π, δ and φ orbitals, in the like double-zeta basis, with real orbitals and the symmetry C2v. It moved one electron at a time, tried the neighbouring distances' configurations and orbitals, and tried opposite spins on the two atoms. The other methods ranked up to twelve of its configurations within 2 eV of its lowest, in that basis. Its own lowest few and each of theirs were then run in the triple-zeta basis, where each method gives its lowest. They all start from r²SCAN's orbitals, so they can miss a state that it puts higher or lacks, as where Hartree–Fock would part the two spins further, or slide into another of the same symmetry. No solution's stability was tested, so one may be a saddle point, and too high. For each free atom, up to eight within 2 eV were run in every method. A d-block atom was also run from every high-spin filling of its s and d orbitals, and of their hybrids. Under about 100 eV, Hartree–Fock then made a like search of its own for the pair, and gives the lower of its two results. MP2 and CCSD(T) weren't run on that search's states.", "correlated_methods": "CCSD(T) is unrestricted MP2 in the triple-zeta basis, plus the difference between CCSD(T) and MP2 in the double-zeta one, without its highest empty orbitals. For the pair it's the lowest over the configurations that are lowest in r²SCAN, ωB97M-V or MP2. A run with an amplitude over 0.6 has broken down, and isn't counted, for the pair or for an atom. CCSD(T) also needs the same Hartree–Fock determinant in both bases. So under 100 eV it isn't given where a jump in the difference between their MP2 correlation energies suggests otherwise, as at about 0.2% of points. MP2 and CCSD(T) correlate the outer 33 of the 63 electrons, and are given only at distances where a gap still lies between those and the rest. In MP2 tests of four heavy pairs that freeze shallow shells, that raised the repulsion by up to 4% at 20 to 110 eV, and by up to 16% at a few eV.", "formulas": "ZBL, Kr–C and Molière aren't calculations of this pair. They're the general screened Coulomb formulas that simulators of sputtering and implantation use, with the last two on Firsov's screening length, as in SDTrimSP's manual (Mutzke et al., report IPP 2019-02).", "numerical_checks": "A sample of 89 pairs was searched again, about twice as widely. Atoms with open d shells are the hardest to search, and there is one such atom in 39 of those pairs, and two in 14. Of the sample's 1845 distances, the second search was over 0.05 eV lower at 5 (at worst by 0.08 eV, for Mg–La at 2.2 Å, or 4% of its energy of 2.11 eV), and the first at 4 (at worst by 0.12 eV, for Br–Zr at 2 Å, or 7.1% of its energy of -1.67 eV). At 24 test geometries of 12 pairs, a much finer grid, exact integrals on the same density, and dropping fewer nearly dependent functions each moved r²SCAN's repulsion by at most 0.004 eV, and at most 0.7%.", "lab_check": "This sort of pair hasn't been checked against measurements, which we have only for pairs of noble gases. Pairs of noble gases missed our check against 26 curves of 14 pairs, which were fitted to the scattering of fast beams between 1954 and 1974, and mostly come from one review (Leonas, Sov. Phys. Usp. 15, 266 (1973)). At the middles of those curves, from 0.4 to 78 eV, r²SCAN's closest approach is off by a mean 5.4% (the mark was 5%, the signed mean is +3.7% and the worst 13%), CCSD(T)'s by 5.4% and the ZBL formula's by 9.7%. In its changes between pairs, of a mean 0.61 Å, r²SCAN is off by 21% (the mark was a third), with the right sign in 219 of the 222 over 0.1 Å.", "doubts": ["Some of these results are doubtful; see the notes after them."], "free_atoms_in_r²SCAN": {"Al": {"spin": 1, "highest_filled_level_eV": -3.33}, "Sn": {"spin": 2, "highest_filled_level_eV": -4.41}}, "energies_eV": [{"distance_Å": 0.2, "r²SCAN": 11475.9, "LDA": 11455.6, "PBE0": 11472.3, "ωB97M-V": 11476.9, "Hartree–Fock": 11490.1, "MP2": 11481.6, "CCSD(T)": 11482.8, "ZBL": 11533.2, "Kr–C": 11257.6, "Molière": 10950.2}, {"distance_Å": 0.25, "r²SCAN": 7068.0, "LDA": 7050.4, "PBE0": 7065.2, "ωB97M-V": 7068.9, "Hartree–Fock": 7080.7, "MP2": 7071.9, "CCSD(T)": 7073.2, "ZBL": 7105.1, "Kr–C": 6985.3, "Molière": 6952.9}, {"distance_Å": 0.3, "r²SCAN": 4697.2, "LDA": 4681.9, "PBE0": 4695.2, "ωB97M-V": 4698.6, "Hartree–Fock": 4709.0, "MP2": 4700.7, "CCSD(T)": 4701.9, "ZBL": 4633.4, "Kr–C": 4587.2, "Molière": 4715.7}, {"distance_Å": 0.35, "r²SCAN": 3274.4, "LDA": 3261.4, "PBE0": 3272.7, "ωB97M-V": 3275.5, "Hartree–Fock": 3285.2, "MP2": 3277.4, "CCSD(T)": 3278.4, "ZBL": 3151.9, "Kr–C": 3136.1, "Molière": 3347.9}, {"distance_Å": 0.4, "r²SCAN": 2314.8, "LDA": 2304.0, "PBE0": 2313.3, "ωB97M-V": 2315.6, "Hartree–Fock": 2322.9, "MP2": 2316.4, "CCSD(T)": 2317.2, "ZBL": 2216.1, "Kr–C": 2210.6, "Molière": 2455.0}, {"distance_Å": 0.45, "r²SCAN": 1665.5, "LDA": 1656.8, "PBE0": 1664.2, "ωB97M-V": 1666.1, "Hartree–Fock": 1671.1, "MP2": 1666.0, "CCSD(T)": 1666.5, "ZBL": 1600.1, "Kr–C": 1596.9, "Molière": 1843.1}, {"distance_Å": 0.5, "r²SCAN": 1227.6, "LDA": 1219.9, "PBE0": 1226.6, "ωB97M-V": 1228.2, "Hartree–Fock": 1232.9, "MP2": 1227.9, "CCSD(T)": 1228.5, "ZBL": 1180.9, "Kr–C": 1177.1, "Molière": 1408.0}, {"distance_Å": 0.6, "r²SCAN": 713.9, "LDA": 707.4, "PBE0": 713.1, "ωB97M-V": 714.4, "Hartree–Fock": 719.1, "MP2": 714.1, "CCSD(T)": 714.7, "ZBL": 677.1, "Kr–C": 671.8, "Molière": 852.5}, {"distance_Å": 0.7, "r²SCAN": 443.8, "LDA": 438.5, "PBE0": 443.4, "ωB97M-V": 444.5, "Hartree–Fock": 449.2, "MP2": 444.2, "CCSD(T)": 444.8, "ZBL": 409.0, "Kr–C": 403.6, "Molière": 533.8}, {"distance_Å": 0.8, "r²SCAN": 277.3, "LDA": 272.9, "PBE0": 277.1, "ωB97M-V": 277.9, "Hartree–Fock": 282.5, "MP2": 277.4, "CCSD(T)": 278.1, "ZBL": 256.8, "Kr–C": 252.1, "Molière": 341.9}, {"distance_Å": 0.9, "r²SCAN": 171.3, "LDA": 168.2, "PBE0": 171.3, "ωB97M-V": 171.8, "Hartree–Fock": 175.0, "MP2": 171.2, "CCSD(T)": 171.7, "ZBL": 166.1, "Kr–C": 162.2, "Molière": 222.7}, {"distance_Å": 1.0, "r²SCAN": 108.0, "LDA": 105.6, "PBE0": 108.1, "ωB97M-V": 108.5, "Hartree–Fock": 110.9, "MP2": 107.7, "CCSD(T)": 108.2, "ZBL": 110.1, "Kr–C": 106.7, "Molière": 146.9}, {"distance_Å": 1.1, "r²SCAN": 69.77, "LDA": 67.83, "PBE0": 69.99, "ωB97M-V": 70.19, "Hartree–Fock": 72.4, "MP2": 69.49, "CCSD(T)": 69.94, "ZBL": 74.48, "Kr–C": 71.48, "Molière": 97.89}, {"distance_Å": 1.2, "r²SCAN": 46.25, "LDA": 44.62, "PBE0": 46.51, "ωB97M-V": 46.64, "Hartree–Fock": 48.73, "MP2": 46.02, "CCSD(T)": 46.44, "ZBL": 51.3, "Kr–C": 48.53, "Molière": 65.78}, {"distance_Å": 1.3, "r²SCAN": 31.2, "LDA": 29.77, "PBE0": 31.48, "ωB97M-V": 31.56, "Hartree–Fock": 33.62, "MP2": 31.02, "CCSD(T)": 31.42, "ZBL": 35.91, "Kr–C": 33.31, "Molière": 44.51}, {"distance_Å": 1.4, "r²SCAN": 21.17, "LDA": 19.89, "PBE0": 21.45, "ωB97M-V": 21.52, "Hartree–Fock": 23.55, "MP2": 21.07, "CCSD(T)": 21.42, "ZBL": 25.52, "Kr–C": 23.05, "Molière": 30.3}, {"distance_Å": 1.5, "r²SCAN": 14.24, "LDA": 13.07, "PBE0": 14.51, "ωB97M-V": 14.58, "Hartree–Fock": 16.58, "MP2": 14.28, "CCSD(T)": 14.53, "ZBL": 18.38, "Kr–C": 16.07, "Molière": 20.73}, {"distance_Å": 1.6, "r²SCAN": 9.347, "LDA": 8.257, "PBE0": 9.598, "ωB97M-V": 9.686, "Hartree–Fock": 11.6, "MP2": 9.541, "CCSD(T)": 9.65, "ZBL": 13.4, "Kr–C": 11.27, "Molière": 14.25}, {"distance_Å": 1.8, "r²SCAN": 3.34, "LDA": 2.403, "PBE0": 3.565, "ωB97M-V": 3.693, "Hartree–Fock": 5.379, "MP2": 3.301, "CCSD(T)": 3.581, "ZBL": 7.376, "Kr–C": 5.614, "Molière": 6.807}, {"distance_Å": 2.0, "r²SCAN": 0.355, "LDA": -0.452, "PBE0": 0.564, "ωB97M-V": 0.72, "Hartree–Fock": 1.868, "MP2": 0.355, "CCSD(T)": 0.576, "ZBL": 4.22, "Kr–C": 2.837, "Molière": 3.292}, {"distance_Å": 2.2, "r²SCAN": -1.336, "LDA": -1.837, "PBE0": -1.19, "ωB97M-V": -0.992, "Hartree–Fock": -0.087, "MP2": -1.229, "CCSD(T)": -1.049, "ZBL": 2.492, "Kr–C": 1.45, "Molière": 1.609}, {"distance_Å": 2.4, "r²SCAN": -2.141, "LDA": -2.568, "PBE0": -1.994, "ωB97M-V": -1.789, "Hartree–Fock": -0.985, "MP2": -1.988, "CCSD(T)": -1.839, "ZBL": 1.51, "Kr–C": 0.747, "Molière": 0.792}], "closest_approach": {"about": "The turning point of a head-on collision with that energy in the centre-of-mass frame, by interpolating each method's energies.", "values": [{"energy_eV": 1, "distance_Å": {"r²SCAN": 1.945, "LDA": 1.881, "PBE0": 1.963, "ωB97M-V": 1.975, "Hartree–Fock": 2.073, "MP2": 1.944, "CCSD(T)": 1.963, "ZBL": 2.571, "Kr–C": 2.312, "Molière": 2.334}, "formulas'_errors_in_%_of_r²SCAN's_distance": {"ZBL": 32.1, "Kr–C": 18.8, "Molière": 20.0}, "of_the_methods_but_Hartree–Fock": {"spread_in_%_of_r²SCAN's_distance": 4.9, "against_ZBL": "all stop the atoms closer together"}}, {"energy_eV": 3, "distance_Å": {"r²SCAN": 1.817, "LDA": 1.771, "PBE0": 1.829, "ωB97M-V": 1.836, "Hartree–Fock": 1.922, "MP2": 1.815, "CCSD(T)": 1.83, "ZBL": 2.128, "Kr–C": 1.984, "Molière": 2.026}, "formulas'_errors_in_%_of_r²SCAN's_distance": {"ZBL": 17.1, "Kr–C": 9.2, "Molière": 11.5}, "of_the_methods_but_Hartree–Fock": {"spread_in_%_of_r²SCAN's_distance": 3.6, "against_ZBL": "all stop the atoms closer together"}}, {"energy_eV": 10, "distance_Å": {"r²SCAN": 1.585, "LDA": 1.56, "PBE0": 1.59, "ωB97M-V": 1.592, "Hartree–Fock": 1.641, "MP2": 1.589, "CCSD(T)": 1.592, "ZBL": 1.696, "Kr–C": 1.634, "Molière": 1.695}, "formulas'_errors_in_%_of_r²SCAN's_distance": {"ZBL": 7.1, "Kr–C": 3.1, "Molière": 7.0}, "of_the_methods_but_Hartree–Fock": {"spread_in_%_of_r²SCAN's_distance": 2.1, "against_ZBL": "all stop the atoms closer together"}}, {"energy_eV": 30, "distance_Å": {"r²SCAN": 1.31, "LDA": 1.298, "PBE0": 1.313, "ωB97M-V": 1.313, "Hartree–Fock": 1.332, "MP2": 1.309, "CCSD(T)": 1.312, "ZBL": 1.352, "Kr–C": 1.328, "Molière": 1.403}, "formulas'_errors_in_%_of_r²SCAN's_distance": {"ZBL": 3.2, "Kr–C": 1.4, "Molière": 7.1}, "of_the_methods_but_Hartree–Fock": {"spread_in_%_of_r²SCAN's_distance": 1.2, "against_ZBL": "all stop the atoms closer together"}}, {"energy_eV": 100, "distance_Å": {"r²SCAN": 1.017, "LDA": 1.012, "PBE0": 1.018, "ωB97M-V": 1.018, "Hartree–Fock": 1.024, "MP2": 1.017, "CCSD(T)": 1.018, "ZBL": 1.024, "Kr–C": 1.016, "Molière": 1.095}, "formulas'_errors_in_%_of_r²SCAN's_distance": {"ZBL": 0.7, "Kr–C": -0.1, "Molière": 7.6}, "of_the_methods_but_Hartree–Fock": {"spread_in_%_of_r²SCAN's_distance": 0.6, "against_ZBL": "all stop the atoms closer together"}}, {"energy_eV": 300, "distance_Å": {"r²SCAN": 0.783, "LDA": 0.78, "PBE0": 0.783, "ωB97M-V": 0.784, "Hartree–Fock": 0.787, "MP2": 0.783, "CCSD(T)": 0.784, "ZBL": 0.766, "Kr–C": 0.762, "Molière": 0.83}, "formulas'_errors_in_%_of_r²SCAN's_distance": {"ZBL": -2.2, "Kr–C": -2.7, "Molière": 6.0}, "of_the_methods_but_Hartree–Fock": {"spread_in_%_of_r²SCAN's_distance": 0.5, "against_ZBL": "all stop the atoms farther apart"}}, {"energy_eV": 1000, "distance_Å": {"r²SCAN": 0.536, "LDA": 0.535, "PBE0": 0.536, "ωB97M-V": 0.536, "Hartree–Fock": 0.537, "MP2": 0.536, "CCSD(T)": 0.536, "ZBL": 0.529, "Kr–C": 0.528, "Molière": 0.567}, "formulas'_errors_in_%_of_r²SCAN's_distance": {"ZBL": -1.4, "Kr–C": -1.5, "Molière": 5.8}, "of_the_methods_but_Hartree–Fock": {"spread_in_%_of_r²SCAN's_distance": 0.3, "against_ZBL": "all stop the atoms farther apart"}}, {"energy_eV": 3000, "distance_Å": {"r²SCAN": 0.3624, "LDA": 0.3618, "PBE0": 0.3624, "ωB97M-V": 0.3625, "Hartree–Fock": 0.3629, "MP2": 0.3626, "CCSD(T)": 0.3626, "ZBL": 0.3568, "Kr–C": 0.3561, "Molière": 0.3672}, "formulas'_errors_in_%_of_r²SCAN's_distance": {"ZBL": -1.6, "Kr–C": -1.7, "Molière": 1.3}, "of_the_methods_but_Hartree–Fock": {"spread_in_%_of_r²SCAN's_distance": 0.2, "against_ZBL": "all stop the atoms farther apart"}}]}, "momentum_transfer_cross_section": {"about": "The classical scattering integral of 1 − cos θ over the impact area, at that energy in the centre-of-mass frame, by our own quadrature. A calculated curve counts only where it's positive, so the pair's attraction is left out. The nuclear stopping is the energy that the moving atom loses to one at rest, integrated over the impact area, and so is that area times half its loss in a head-on collision. It's for the elements' mean masses, and leaves out electronic stopping.", "values": [{"energy_eV": 100, "area_Å²": {"r²SCAN": 3.83, "LDA": 3.78, "PBE0": 3.83, "ωB97M-V": 3.83, "Hartree–Fock": 3.89, "MP2": 3.82, "CCSD(T)": 3.83, "ZBL": 3.91, "Kr–C": 3.84, "Molière": 4.4}, "formulas'_errors_in_%_of_r²SCAN's_area": {"ZBL": 2.2, "Kr–C": 0.4, "Molière": 15.0}, "nuclear_stopping": {"Al on Sn": {"energy_in_the_laboratory_eV": 123, "eV_Å²": {"r²SCAN": 142.0, "ZBL": 145.0}}, "Sn on Al": {"energy_in_the_laboratory_eV": 540, "eV_Å²": {"r²SCAN": 624.0, "ZBL": 638.0}}}}, {"energy_eV": 300, "area_Å²": {"r²SCAN": 2.32, "LDA": 2.3, "PBE0": 2.32, "ωB97M-V": 2.32, "Hartree–Fock": 2.34, "MP2": 2.32, "CCSD(T)": 2.32, "ZBL": 2.26, "Kr–C": 2.24, "Molière": 2.64}, "formulas'_errors_in_%_of_r²SCAN's_area": {"ZBL": -2.6, "Kr–C": -3.5, "Molière": 13.9}, "nuclear_stopping": {"Al on Sn": {"energy_in_the_laboratory_eV": 368, "eV_Å²": {"r²SCAN": 258.0, "ZBL": 251.0}}, "Sn on Al": {"energy_in_the_laboratory_eV": 1620, "eV_Å²": {"r²SCAN": 1130.0, "ZBL": 1100.0}}}}, {"energy_eV": 1000, "area_Å²": {"r²SCAN": 1.18, "LDA": 1.17, "PBE0": 1.17, "ωB97M-V": 1.18, "Hartree–Fock": 1.18, "MP2": 1.18, "CCSD(T)": 1.18, "ZBL": 1.13, "Kr–C": 1.12, "Molière": 1.32}, "formulas'_errors_in_%_of_r²SCAN's_area": {"ZBL": -4.2, "Kr–C": -4.6, "Molière": 12.4}, "nuclear_stopping": {"Al on Sn": {"energy_in_the_laboratory_eV": 1227, "eV_Å²": {"r²SCAN": 435.0, "ZBL": 417.0}}, "Sn on Al": {"energy_in_the_laboratory_eV": 5400, "eV_Å²": {"r²SCAN": 1920.0, "ZBL": 1840.0}}}}, {"energy_eV": 3000, "area_Å²": {"r²SCAN": 0.558, "LDA": 0.555, "PBE0": 0.557, "ωB97M-V": 0.558, "Hartree–Fock": 0.559, "MP2": 0.558, "CCSD(T)": 0.558, "ZBL": 0.54, "Kr–C": 0.539, "Molière": 0.599}, "formulas'_errors_in_%_of_r²SCAN's_area": {"ZBL": -3.2, "Kr–C": -3.4, "Molière": 7.5}, "nuclear_stopping": {"Al on Sn": {"energy_in_the_laboratory_eV": 3682, "eV_Å²": {"r²SCAN": 619.0, "ZBL": 599.0}}, "Sn on Al": {"energy_in_the_laboratory_eV": 16199, "eV_Å²": {"r²SCAN": 2730.0, "ZBL": 2640.0}}}}]}, "electronic_states": {"about": "In r²SCAN. The screening is the energy as a share of the bare nuclei's repulsion. The spin is the excess of electrons with one spin over those with the other, or 2S. Where S² is well over S(S + 1), the determinant mixes several spin states, and its spin needn't be the true ground state's. Other methods' spins are given where their lowest configuration's differs. A dipole is positive if the second atom's end is. The next configuration's energy is over the lowest's, and is given only where one that was run lies within 1 eV. It has to differ in its numbers of σ, π, δ or φ electrons, or of doubly filled orbitals.", "values": [{"distance_Å": 0.2, "screening": 0.245, "electrons": "24 σ, 28 π, 11 δ", "spin": 1, "S²": 0.75, "highest_filled_level_eV": -3.72, "dipole_D": -1.28, "starts_tried": 16}, {"distance_Å": 0.25, "screening": 0.189, "electrons": "24 σ, 28 π, 11 δ", "spin": 1, "S²": 0.75, "highest_filled_level_eV": -4.01, "dipole_D": -2.23, "starts_tried": 17}, {"distance_Å": 0.3, "screening": 0.151, "electrons": "25 σ, 28 π, 10 δ", "spin": 3, "S²": 3.76, "highest_filled_level_eV": -5.38, "dipole_D": -0.88, "spin_in_other_methods": {"Hartree–Fock": 1, "MP2": 1, "CCSD(T)": 1}, "next_configuration_eV": 0.6, "starts_tried": 14}, {"distance_Å": 0.35, "screening": 0.122, "electrons": "26 σ, 28 π, 9 δ", "spin": 1, "S²": 0.75, "highest_filled_level_eV": -3.51, "dipole_D": -0.61, "starts_tried": 9}, {"distance_Å": 0.4, "screening": 0.0989, "electrons": "26 σ, 28 π, 9 δ", "spin": 1, "S²": 0.75, "highest_filled_level_eV": -0.51, "dipole_D": -0.57, "starts_tried": 8}, {"distance_Å": 0.45, "screening": 0.0801, "electrons": "26 σ, 29 π, 8 δ", "spin": 1, "S²": 0.75, "highest_filled_level_eV": -1.59, "dipole_D": -1.82, "next_configuration_eV": 0.37, "starts_tried": 8}, {"distance_Å": 0.5, "screening": 0.0656, "electrons": "26 σ, 29 π, 8 δ", "spin": 1, "S²": 0.76, "highest_filled_level_eV": -1.8, "dipole_D": -1.31, "next_configuration_eV": 0.33, "starts_tried": 8}, {"distance_Å": 0.6, "screening": 0.0458, "electrons": "27 σ, 28 π, 8 δ", "spin": 1, "S²": 0.76, "highest_filled_level_eV": -2.46, "dipole_D": 1.83, "next_configuration_eV": 0.72, "starts_tried": 6}, {"distance_Å": 0.7, "screening": 0.0332, "electrons": "27 σ, 28 π, 8 δ", "spin": 1, "S²": 0.77, "highest_filled_level_eV": -5.08, "dipole_D": 0.99, "starts_tried": 7}, {"distance_Å": 0.8, "screening": 0.0237, "electrons": "27 σ, 28 π, 8 δ", "spin": 1, "S²": 0.76, "highest_filled_level_eV": -7.0, "dipole_D": 0.42, "starts_tried": 7}, {"distance_Å": 0.9, "screening": 0.0165, "electrons": "27 σ, 28 π, 8 δ", "spin": 1, "S²": 0.76, "highest_filled_level_eV": -6.52, "dipole_D": 0.12, "next_configuration_eV": 0.52, "starts_tried": 6}, {"distance_Å": 1.0, "screening": 0.0115, "electrons": "27 σ, 28 π, 8 δ", "spin": 1, "S²": 0.76, "highest_filled_level_eV": -6.15, "dipole_D": -0.17, "next_configuration_eV": 0.03, "starts_tried": 6}, {"distance_Å": 1.1, "screening": 0.0082, "electrons": "28 σ, 27 π, 8 δ", "spin": 1, "S²": 0.76, "highest_filled_level_eV": -6.1, "dipole_D": -0.33, "next_configuration_eV": 0.28, "starts_tried": 7}, {"distance_Å": 1.2, "screening": 0.00593, "electrons": "28 σ, 27 π, 8 δ", "spin": 1, "S²": 0.76, "highest_filled_level_eV": -5.91, "dipole_D": -0.39, "next_configuration_eV": 0.49, "starts_tried": 6}, {"distance_Å": 1.3, "screening": 0.00433, "electrons": "28 σ, 27 π, 8 δ", "spin": 1, "S²": 0.76, "highest_filled_level_eV": -5.74, "dipole_D": -0.44, "next_configuration_eV": 0.69, "starts_tried": 8}, {"distance_Å": 1.4, "screening": 0.00317, "electrons": "28 σ, 27 π, 8 δ", "spin": 1, "S²": 0.76, "highest_filled_level_eV": -5.57, "dipole_D": -0.5, "next_configuration_eV": 0.89, "starts_tried": 9}, {"distance_Å": 1.5, "screening": 0.00228, "electrons": "28 σ, 27 π, 8 δ", "spin": 1, "S²": 0.77, "highest_filled_level_eV": -5.4, "dipole_D": -0.58, "starts_tried": 11}, {"distance_Å": 1.6, "screening": 0.0016, "electrons": "28 σ, 27 π, 8 δ", "spin": 1, "S²": 0.77, "highest_filled_level_eV": -5.22, "dipole_D": -0.67, "starts_tried": 12}, {"distance_Å": 1.8, "screening": 0.000642, "electrons": "28 σ, 27 π, 8 δ", "spin": 1, "S²": 0.77, "highest_filled_level_eV": -4.88, "dipole_D": -0.86, "next_configuration_eV": 0.86, "starts_tried": 14}, {"distance_Å": 2.0, "screening": 7.59e-05, "electrons": "28 σ, 27 π, 8 δ", "spin": 1, "S²": 0.78, "highest_filled_level_eV": -4.59, "dipole_D": -1.0, "spin_in_other_methods": {"Hartree–Fock": 3}, "next_configuration_eV": 0.15, "starts_tried": 15}, {"distance_Å": 2.2, "screening": -0.000314, "electrons": "29 σ, 26 π, 8 δ", "spin": 3, "S²": 3.75, "highest_filled_level_eV": -4.61, "dipole_D": -0.34, "next_configuration_eV": 0.38, "starts_tried": 16}, {"distance_Å": 2.4, "screening": -0.000549, "electrons": "29 σ, 26 π, 8 δ", "spin": 3, "S²": 3.75, "highest_filled_level_eV": -4.76, "dipole_D": -0.51, "next_configuration_eV": 0.77, "starts_tried": 16}]}, "convergence_with_the_basis": [{"distance_Å": 0.35, "r²SCAN_eV": {"double_zeta": 3310.4, "triple_zeta": 3274.4, "quadruple_zeta": 3269.8}, "triple_over_quadruple_in_%": 0.1}, {"distance_Å": 0.8, "r²SCAN_eV": {"double_zeta": 280.2, "triple_zeta": 277.3, "quadruple_zeta": 277.0}, "triple_over_quadruple_in_%": 0.1}, {"distance_Å": 1.3, "r²SCAN_eV": {"double_zeta": 31.61, "triple_zeta": 31.2, "quadruple_zeta": 31.12}, "triple_over_quadruple_in_%": 0.2}, {"distance_Å": 1.8, "r²SCAN_eV": {"double_zeta": 3.467, "triple_zeta": 3.34, "quadruple_zeta": 3.316}, "triple_over_quadruple_in_%": 0.7}], "against_VASP": {"about": "How close VASP's PAW files can come. These are other runs than those above: r²SCAN without spin and with Fermi smearing of 0.3 eV, for the pair and its atoms, so that both codes treat spin and occupations alike. The values are free energies. VASP had its PBE-made files, a cubic box of 11 Å and the stated cutoff. Its error is against PySCF with all electrons, and includes those of its frozen cores, its overlapping spheres, its cutoff and its box, and that of PySCF's basis. The box's reached 3.5% in tests with Cs, at 3 eV. VASP's error is given as a percentage only where the all-electron repulsion is over 3 eV. A null is a run that didn't converge or finish, as VASP's may not where its spheres overlap far.", "values": [{"distance_Å": 0.8, "all_electrons_eV": 277.6, "VASP_eV": {"Al and Sn at 400 eV": 89.74, "Al and Sn_d at 400 eV": 96.74, "Al_sv_GW and Sn_sv_GW at 900 eV": null}, "error_in_%": {"Al and Sn at 400 eV": -67.7, "Al and Sn_d at 400 eV": -65.1}}, {"distance_Å": 0.9, "all_electrons_eV": 171.5, "VASP_eV": {"Al and Sn at 400 eV": 69.66, "Al and Sn_d at 400 eV": 71.83, "Al_sv_GW and Sn_sv_GW at 900 eV": null}, "error_in_%": {"Al and Sn at 400 eV": -59.4, "Al and Sn_d at 400 eV": -58.1}}, {"distance_Å": 1.0, "all_electrons_eV": 107.9, "VASP_eV": {"Al and Sn at 400 eV": 54.47, "Al and Sn_d at 400 eV": 55.87, "Al_sv_GW and Sn_sv_GW at 900 eV": 59.6}, "error_in_%": {"Al and Sn at 400 eV": -49.5, "Al and Sn_d at 400 eV": -48.2, "Al_sv_GW and Sn_sv_GW at 900 eV": -44.8}}, {"distance_Å": 1.1, "all_electrons_eV": 69.75, "VASP_eV": {"Al and Sn at 400 eV": 42.62, "Al and Sn_d at 400 eV": 44.7, "Al_sv_GW and Sn_sv_GW at 900 eV": 48.23}, "error_in_%": {"Al and Sn at 400 eV": -38.9, "Al and Sn_d at 400 eV": -35.9, "Al_sv_GW and Sn_sv_GW at 900 eV": -30.8}}, {"distance_Å": 1.2, "all_electrons_eV": 46.25, "VASP_eV": {"Al and Sn at 400 eV": 33.09, "Al and Sn_d at 400 eV": 35.59, "Al_sv_GW and Sn_sv_GW at 900 eV": 39.59}, "error_in_%": {"Al and Sn at 400 eV": -28.4, "Al and Sn_d at 400 eV": -23.1, "Al_sv_GW and Sn_sv_GW at 900 eV": -14.4}}, {"distance_Å": 1.3, "all_electrons_eV": 31.22, "VASP_eV": {"Al and Sn at 400 eV": 25.27, "Al and Sn_d at 400 eV": 27.47, "Al_sv_GW and Sn_sv_GW at 900 eV": 30.48}, "error_in_%": {"Al and Sn at 400 eV": -19.1, "Al and Sn_d at 400 eV": -12.0, "Al_sv_GW and Sn_sv_GW at 900 eV": -2.4}}, {"distance_Å": 1.4, "all_electrons_eV": 21.2, "VASP_eV": {"Al and Sn at 400 eV": 18.77, "Al and Sn_d at 400 eV": 20.29, "Al_sv_GW and Sn_sv_GW at 900 eV": 21.41}, "error_in_%": {"Al and Sn at 400 eV": -11.5, "Al and Sn_d at 400 eV": -4.3, "Al_sv_GW and Sn_sv_GW at 900 eV": 1.0}}, {"distance_Å": 1.5, "all_electrons_eV": 14.29, "VASP_eV": {"Al and Sn at 400 eV": 13.41, "Al and Sn_d at 400 eV": 14.27, "Al_sv_GW and Sn_sv_GW at 900 eV": 14.43}, "error_in_%": {"Al and Sn at 400 eV": -6.2, "Al and Sn_d at 400 eV": -0.2, "Al_sv_GW and Sn_sv_GW at 900 eV": 1.0}}, {"distance_Å": 1.6, "all_electrons_eV": 9.397, "VASP_eV": {"Al and Sn at 400 eV": 9.131, "Al and Sn_d at 400 eV": 9.518, "Al_sv_GW and Sn_sv_GW at 900 eV": 9.435}, "error_in_%": {"Al and Sn at 400 eV": -2.8, "Al and Sn_d at 400 eV": 1.3, "Al_sv_GW and Sn_sv_GW at 900 eV": 0.4}}, {"distance_Å": 1.8, "all_electrons_eV": 3.386, "VASP_eV": {"Al and Sn at 400 eV": 3.402, "Al and Sn_d at 400 eV": 3.398, "Al_sv_GW and Sn_sv_GW at 900 eV": 3.366}, "error_in_%": {"Al and Sn at 400 eV": 0.5, "Al and Sn_d at 400 eV": 0.3, "Al_sv_GW and Sn_sv_GW at 900 eV": -0.6}}, {"distance_Å": 2.0, "all_electrons_eV": 0.342, "VASP_eV": {"Al and Sn at 400 eV": 0.379, "Al and Sn_d at 400 eV": 0.321, "Al_sv_GW and Sn_sv_GW at 900 eV": 0.323}}]}, "notes_on_the_results": {"doubts": ["At 0.4 Å the outermost electron's level is bound by under 1 eV, if at all, so the basis may hold it too tightly."]}, "run_times": ["a free atom's levels in PySCF, in r²SCAN and then Hartree–Fock, to choose its frozen core, 2 runs (1 atoms): 2 to 9 s each on 16 vCPUs (AMD EPYC).", "all-electron runs of a free atom in PySCF: a search of its configurations in r²SCAN, and then LDA, PBE0, ωB97M-V, Hartree–Fock, MP2 and CCSD(T), 2 runs (1 atoms): 10 to 44 s each on 16 vCPUs (AMD EPYC).", "all-electron runs of the pair at each distance in PySCF: a search of its configurations in r²SCAN, and then LDA, PBE0, ωB97M-V, Hartree–Fock, MP2 and CCSD(T) (2 atoms): 2,377 s on 32 vCPUs (AMD EPYC).", "a search of the pair's configurations, in all-electron Hartree–Fock in PySCF (2 atoms): 655 s on 16 vCPUs (AMD EPYC).", "all-electron r²SCAN single points without spin in PySCF, of the pair and its atoms (2 atoms): 73 s on 16 vCPUs (Intel Xeon)."]}